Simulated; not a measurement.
{"formula": "Nb3Br8", "space_group": "R-3m", "property": "a calculation that gave no result", "of": "relaxed structure and ground state", "method": {"name": "r²SCAN-L", "program": "VASP 6.6.1", "in_general": "The crystal is relaxed with density functional theory in VASP, a plane-wave PAW code, using r²SCAN-L, a meta-GGA functional that takes the density's Laplacian in place of the orbitals' kinetic energy, with spin. DFT starts from a learned potential's guess (PET-MAD or PET-OMat) where that lies near the starting structure, and from the starting structure too where the guess goes far. A few collinear magnetic orders are tried wherever a moment survives, and the relaxation keeps the starting symmetry unless such an order lowers it. All this is at 0 K, for perfectly ordered crystals, without zero-point energy, spin–orbit coupling, a Hubbard U or long-range dispersion forces. VASP gives the energies, forces and stresses, and our own optimiser moves the atoms and the cell, with the stress corrected for the finite cutoff. With moments it converges badly in VASP at these settings. In our tests on 16 small magnets a tenth of its runs failed, and only four crystals had a result after four or more hours on 16 CPUs. Four elements that it doesn't take here converged in it to energies that seem too low by over 0.1 eV per atom, and a compound could do the same."}, "notes": ["Its times may leave out other runs that it had begun."], "structure": {"relaxed_in": null, "starting_structure": "a measured one from the Crystallography Open Database", "before_relaxation": {"space_group": "R-3m", "cell": {"a": 7.08, "c": 38.975}, "sites": [["Nb", "18h", 0.1357, 0.8643, 0.4159], ["Br", "6c", 0, 0, 0.2152], ["Br", "6c", 0, 0, 0.3648], ["Br", "18h", 0.163, 0.837, 0.9545], ["Br", "18h", 0.1663, 0.8337, 0.5398]]}}, "notes_on_the_results": {"notes": ["The electrons settled in another state when the bands were calculated."]}, "run_times": {"this_calculation": ["VASP, r²SCAN-L single point, 2 runs (22 atoms, light settings): 5.5 min (16 k-points, spin-polarised) and 8.4 min (32 k-points) on 4 vCPUs.", "VASP, r²SCAN-L single point, 15 runs: from 5.8 min (22 atoms, 32 k-points, spin-polarised, light settings) to 2.5 h (44 atoms, 25 k-points, spin-polarised) on 16 vCPUs, summing to 6.8 h.", "The learned potential PET-OMat, finite-difference Hessian to precondition DFT's relaxation, 5 runs: from 8 s to 12 s (both of those: 22 atoms) on 4 vCPUs (AMD EPYC), summing to 55 s.", "VASP, r²SCAN-L relaxation, 3 runs (22 atoms): from 7.2 min (25 k-points, 4 steps) to 5.2 h (25 k-points, spin-polarised, 12 steps) on 16 vCPUs, summing to 5.5 h.", "VASP, r²SCAN-L relaxation (22 atoms, 50 k-points, spin-polarised, 3 steps): 54 min on 32 vCPUs (AMD EPYC).", "VASP, r²SCAN-L relaxation, unfinished (44 atoms, 16 k-points, spin-polarised): 10 h on 32 vCPUs (AMD EPYC).", "VASP, r²SCAN-L relaxation, with its SCF unconverged (22 atoms, 50 k-points, spin-polarised): 6.9 h on 32 vCPUs (AMD EPYC).", "VASP, check of an input that wasn't run, unfinished: 1 s on 32 vCPUs (AMD EPYC).", "VASP, r²SCAN-L single point with band energies, 2 runs (22 atoms, 50 k-points, bands at 85 k-points, spin-polarised): 74 min to 2.2 h each on 16 vCPUs (AMD EPYC).", "Together these used 824 vCPU-hours."]}}